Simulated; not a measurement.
{"formula": "Sc3AgN", "space_group": "P4/mbm", "property": "orbital make-up of the electronic states", "method": {"name": "r²SCAN, with Löwdin's projections of the states", "program": "our DFT code", "known_error": "In our tests on 61 crystals, our DFT code and VASP agreed within 0.05 eV on a centre and 1 point on a share nine times in ten, but another choice of orbitals often changes a share by 10 to 60% of itself, and typically moves a centre by 0.1 eV, or by 0.3 for an early metal's d and 0.7 for a metal's p."}, "notes": ["Our DFT code projects the states on free atoms' orbitals, made orthogonal by Löwdin's method, and our own script averages over energy, so counts and shares are approximate.", "A shell's centre is the mean energy of the middle 80% of its filled states, over all its element's atoms, and its marks are the means around their 10% and 90% points. Its count includes its share of the bonds, so a formally empty shell has one too.", "What a shell has below the lowest energy that is counted, as in the 2s bands of N, O and F, is left out, so its count can be short.", "Energies are from the Fermi level, and states are counted down to −12 eV. A shell may have gaps between its marks, so its centre is a mean and needn't be a level. Weight in a distant band can pull a mark far out, and the centre too.", "Densities of states are of both spins, and are converged to about 5%, except beside narrow peaks and in dips. Those at the Fermi level are averaged over about 0.1 eV, so beside a steep edge they take in its tail.", "The rest of the states lies in shells that aren't named, such as most elements' outer s, or in no orbital, as between the atoms. Most metals' empty p shells aren't projected on, so their neighbours' counts and shares take in part of that weight.", "The d shell of Sc is wide enough to take in part of the neighbours' states, so its weight in the filled states and at the Fermi level can be too high."], "caution": "The crystal's structure or ground state is in some doubt; see the notes after the results.", "structure": {"cell": {"a": 6.22, "c": 4.457}, "sites": [["Sc", "2a", 0, 0, 0], ["Sc", "4h", 0.2216, 0.7216, 0.5], ["Ag", "2d", 0, 0.5, 0], ["N", "2b", 0, 0, 0.5]], "relaxed_in": "r²SCAN", "starting_structure": "a calculated one from the Alexandria database"}, "values": {"filled_shells": {"Sc 3d": {"electrons_per_atom": 1.7, "centre_eV": -1.97, "lower_mark_eV": -5.1, "upper_mark_eV": -0.2}, "Ag 4d": {"electrons_per_atom": 9.7, "centre_eV": -5.01, "lower_mark_eV": -5.3, "upper_mark_eV": -4.7}, "N 2p": {"electrons_per_atom": 4.3, "centre_eV": -4.27, "lower_mark_eV": -5.5, "upper_mark_eV": -3.3}}, "states_at_the_fermi_level_per_eV_per_atom": 0.7, "mean_states_per_eV_per_atom_in_ranges_from_the_fermi_level": {"−1.5 to 0 eV": 0.59, "−0.3 to 0 eV": 0.66, "0 to 0.3 eV": 0.75, "0 to 1.5 eV": 0.69}, "shares_at_the_fermi_level_percent": {"Sc 3d": 81, "Ag 4d": 2, "the rest": 17}, "states_at_the_fermi_level_per_eV_per_atom_of_its_element": {"Sc 3d": 0.95, "Ag 4d": 0.065, "N 2p": 0.017}}, "ground_state": {"method": "r²SCAN", "program": "our DFT code", "energy_above_hull_meV_per_atom": 23, "magnetic_order": "ferromagnetic", "kind_of_order_is_decided_in_this_method": false}, "notes_on_the_results": {"notes": ["Within 1.5 eV of the Fermi level the density of states, per eV and atom and averaged over about 0.1 eV, is highest (1.11) at −0.35 eV. It stays above half of that from −0.83 to −0.12 eV. Within 1.5 eV of the Fermi level it is lowest (0.31) at the lower end of that range.", "The remaining notes are on the crystal's structure and ground state.", "The crystal lies 23 meV per atom above another structure of this formula, one from OQMD in space group C2/m.", "The magnetic order is undecided, since the lowest states are too close to rank with confidence. DFT often gives a metal weak moments that the real one lacks, so this one's may not be real."]}, "run_times": {"this_property": ["Our DFT code, r²SCAN single point with density of states (10 atoms, 288 k-points, 1,815-point k-mesh for the density of states, spin-polarised): 82 s on 16 vCPUs (Intel Xeon)."]}}